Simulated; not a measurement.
{"formula": "CrSb(SeO3)4", "space_group": "P2_1/c", "property": "Bader charges", "method": {"name": "r²SCAN+U (U = 1 eV on Cr), with Bader's analysis of the density", "program": "our DFT code", "known_error": "In our tests on over 100 crystals, our DFT code's and VASP's mean charges of an element differed by 0.01 e in the median, and by about 0.3 e at most, in perchlorates, where our DFT code's match a calculation with all the electrons."}, "notes": ["A Bader charge is not an oxidation state: in a salt it's usually smaller, and in an alloy it also counts how the atoms share the space.", "Our own script averages the atoms' charges, and gives any maximum of the density on a bond between two like atoms of a non-metal or metalloid to those atoms.", "The values leave out spin–orbit coupling.", "The remaining notes are on the crystal's structure and ground state.", "In our tests on oxides, the gap in r²SCAN with a U missed measured ones by 0.5 eV on average, and was about as often too wide as too narrow.", "r²SCAN+U can choose the wrong magnetic order, or give one to a crystal that really has none."], "structure": {"cell": {"a": 7.985, "b": 8.073, "c": 8.048, "beta": 90.57}, "sites": [["Cr", "2a", 0, 0, 0], ["Sb", "2d", 0.5, 0, 0.5], ["Se", "4e", 0.1571, 0.1714, 0.3272], ["Se", "4e", 0.3219, 0.6657, 0.337], ["O", "4e", 0.0222, 0.0351, 0.2414], ["O", "4e", 0.0334, 0.2405, 0.9696], ["O", "4e", 0.2446, 0.5363, 0.4775], ["O", "4e", 0.2582, 0.0266, 0.4622], ["O", "4e", 0.4614, 0.5301, 0.2425], ["O", "4e", 0.4745, 0.7422, 0.9642]], "relaxed_in": "r²SCAN+U (U = 1 eV on Cr)", "starting_structure": "a guess, made by putting other elements into another crystal's structure, and relaxing or resizing it with learned potentials"}, "values": {"mean_charges_e": {"Cr": 1.95, "Sb": 3.12, "Se": 2.12, "O": -1.13}, "mean_basin_volumes_Å3": {"Cr": 7.6, "Sb": 8.9, "Se": 16.0, "O": 14.9}}, "ground_state": {"method": "r²SCAN+U", "program": "our DFT code", "energy_above_hull_meV_per_atom": 0, "magnetic_order": "antiferromagnetic"}, "run_times": {"this_property": ["Our DFT code, r²SCAN+U single point with Bader charges (36 atoms, 90 k-points, spin-polarised): 68 s on 16 vCPUs (AMD EPYC)."]}}